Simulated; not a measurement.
{"material": "amorphous SiO₂/largely crystalline HfO₂ with an oxide layer of 75% Zr and 25% Ca", "family": "dipole layers between amorphous silica and largely crystalline hafnia", "design": {"dopant": "Zr", "codopant": "Ca", "share": 25}, "added_cations_1e14_per_cm2": {"Ca": 1.81, "Zr": 5.44}, "method": "Learned potentials made this structure. NEP89 quenched the two films, and PET-MAD relaxed them, and then, with every mass set to 25 u, melted the middle of the stack at 5000 K, held it at 3200 K for 4.5 ps, cooled it to 1400 K in 9 ps and then to 100 K, and relaxed it. r²SCAN at 500 eV (PAW, Γ point, dipole correction) then relaxed it for up to 12 steps, towards 0.12 eV/Å. Atoms tagged 0 stayed where the potentials put them, and those tagged 2 moved as one body. The undoped stacks' and crystalline oxides' values were calculated beforehand in the DFT code, with the same PAW files. A threshold shift is the vacuum step of a blank, which is the same stack with a layer of HfO₂, less this stack's.", "check_against_measurements": "This method missed its check: for six elements, differences between mean shifts were 0.32 V off, where 0.25 was allowed and predicting no change gives 0.44. That supports a large change's direction, and not its size. The other quantities are unchecked. No measured shift was compared for Ca. No measured shift was compared for Zr.", "limits": "There is no silicon channel, gate metal or fixed charge, and the layer was put at the interface by hand. The potentials have no explicit long-range electrostatics. PET-MAD's energies favour large dipoles more than r²SCAN's do, so it probably exaggerates differences between layers. The slab's free faces can set its gap. The melt's height is fixed by an assumed volume for each oxide, which the added thickness mostly repeats.", "note": "This is one small glass. Its step scatters from glass to glass by 0.6 to 1.2 V, depending on the layer, so only the mean of many is a prediction. A state's shares are as the DFT code divides it among the atoms, and another division would give other shares.", "zero_of_the_shifts": "The blank only adds HfO₂ to HfO₂, which should shift nothing, yet its vacuum step lies 0.26 ± 0.05 V from that of the stack with no layer, for an unknown cause. So the zero of these shifts is unsure by about that much, and those from the blank were mostly more negative than the measured ones.", "threshold_shift_of_all_cells_V": {"mean": -0.308, "standard_error": 0.065, "cells": 126, "mean_from_the_stack_with_no_layer": -0.053}, "r2SCAN": {"vacuum_step_hafnia_less_silica_eV": -0.154, "slab_gap_eV": 4.154, "highest_filled_state_shares": {"O": 0.95, "Si": 0.0, "Hf": 0.05, "Zr": 0.0, "Ca": 0.0}, "lowest_empty_state_shares": {"O": 0.33, "Si": 0.02, "Hf": 0.05, "Zr": 0.59, "Ca": 0.01}, "threshold_shift_V": -1.465, "largest_force_left_eV_per_angstrom": 0.106, "dopants": {"Ca": {"effective_coordination_number": 4.48, "oxygen_bond_angstrom": 2.305, "share_of_its_oxygens_on_Si": 0.78, "share_of_its_oxygens_on_Hf": 0.11}, "Zr": {"effective_coordination_number": 5.04, "oxygen_bond_angstrom": 2.075, "share_of_its_oxygens_on_Si": 0.48, "share_of_its_oxygens_on_Hf": 0.4}}, "Si_O_Si_bridges": 41, "oxygens_on_one_Si": 14, "O_O_bonds": 0}, "structure_from_the_learned_potentials": {"cell_angstrom": [10.5, 10.5, 29.0], "elements": "O O O O O O Si Si O Si Si O Si Si O O O Si O O O O O Si O Si O O O O O O Si O O Si Si Si O Si O O O O Si O O O Si O O Si Si Si O Si O O O Si O Si O O O Si O O O Si O O O Hf O Hf O O Hf O O O O O Hf Hf O O O O O O Hf O Hf O O O O Hf O O O O O O Hf Hf Hf Hf O O Hf O O O Hf Hf O O O Hf O O O Hf Hf Hf O Hf O O O Hf Hf O O Hf O O O O O Hf O O O O Zr O Zr Zr O O Zr O Ca Ca O O Zr O O O Zr O", "tags": "0100101101011100000011111000011001011101100101010000111000100011111111112112211222121222121121121111222111121211222221222121222221211211121121111111111111111111111111", "positions_angstrom": [[6.141, 8.973, 7.32], [9.995, 5.066, 10.858], [9.391, 1.949, 9.08], [10.166, 5.298, 6.274], [0.925, 7.72, 9.857], [6.963, 2.756, 8.432], [8.343, 3.174, 9.168], [1.361, 10.389, 13.035], [1.742, 6.793, 5.502], [4.399, 8.588, 10.442], [8.683, 5.002, 6.88], [8.901, 0.554, 11.192], [8.399, 4.977, 11.259], [5.711, 9.844, 12.983], [5.403, 3.307, 6.474], [3.148, 7.397, 7.678], [1.824, 9.548, 8.003], [3.17, 6.574, 6.274], [3.683, 3.306, 8.452], [4.172, 9.455, 9.069], [5.458, 9.177, 11.509], [8.459, 2.312, 13.258], [1.085, 4.42, 12.895], [3.5, 3.573, 10.083], [5.124, 7.229, 10.024], [0.199, 6.823, 6.024], [8.494, 9.266, 6.596], [4.538, 7.1, 5.546], [6.724, 8.22, 5.024], [3.888, 2.312, 11.011], [3.761, 2.694, 13.721], [7.877, 6.436, 6.658], [0.592, 8.653, 8.59], [1.972, 4.044, 10.38], [10.077, 9.801, 9.073], [9.038, 0.417, 9.576], [1.445, 8.023, 11.358], [4.072, 2.35, 15.373], [7.638, 0.006, 8.834], [6.65, 7.086, 16.578], [1.518, 0.282, 18.239], [3.407, 5.007, 6.526], [8.854, 4.558, 8.453], [0.954, 6.967, 12.43], [5.357, 8.448, 5.963], [8.434, 5.499, 12.8], [4.016, 9.436, 6.305], [1.639, 9.725, 14.467], [8.147, 7.855, 5.814], [7.968, 3.675, 6.194], [6.979, 1.038, 6.487], [7.304, 10.127, 7.308], [3.951, 1.638, 12.481], [5.578, 5.725, 9.9], [7.174, 9.247, 13.429], [4.506, 4.257, 7.441], [0.11, 7.644, 7.426], [5.345, 5.358, 8.354], [9.937, 7.56, 14.868], [3.329, 9.028, 7.753], [9.567, 7.525, 5.046], [6.842, 2.643, 6.822], [7.987, 3.49, 10.725], [8.57, 0.456, 18.497], [3.062, 8.193, 11.246], [9.541, 1.597, 12.3], [4.555, 4.713, 10.662], [10.458, 1.975, 16.214], [7.071, 5.807, 10.641], [0.688, 4.036, 11.381], [0.881, 9.468, 11.808], [2.698, 0.641, 12.517], [10.342, 3.667, 23.974], [3.163, 9.358, 18.63], [8.721, 8.218, 19.247], [10.34, 10.358, 22.448], [5.091, 9.239, 22.161], [6.88, 5.355, 20.184], [5.04, 6.402, 19.875], [5.09, 6.517, 21.962], [5.091, 3.988, 22.152], [6.839, 3.668, 23.971], [3.3, 2.635, 19.759], [8.59, 9.243, 22.155], [5.006, 1.453, 19.724], [6.84, 5.106, 22.442], [10.343, 6.474, 23.913], [10.338, 1.224, 23.925], [3.069, 1.199, 15.883], [1.59, 9.238, 22.156], [10.417, 5.604, 20.322], [4.955, 5.14, 18.323], [1.59, 7.765, 23.545], [3.249, 0.135, 20.275], [3.274, 3.968, 18.11], [8.592, 3.993, 22.159], [1.073, 8.13, 18.833], [3.275, 5.23, 20.31], [6.728, 2.676, 19.86], [6.93, 9.503, 18.759], [5.098, 1.267, 21.964], [8.591, 6.52, 21.959], [3.338, 8.914, 23.976], [6.779, 0.193, 20.363], [3.429, 7.747, 19.737], [3.572, 3.75, 16.057], [6.673, 3.973, 18.231], [1.591, 2.519, 23.55], [8.715, 6.134, 19.399], [5.09, 7.767, 23.548], [5.061, 7.339, 16.564], [0.025, 4.875, 15.474], [10.343, 5.104, 22.442], [3.341, 6.471, 23.917], [1.595, 6.515, 21.959], [10.339, 8.915, 23.972], [3.34, 10.352, 22.447], [10.112, 9.549, 18.719], [6.84, 6.474, 23.916], [6.841, 8.916, 23.974], [8.592, 1.272, 21.964], [1.49, 1.69, 19.855], [1.592, 3.986, 22.155], [7.265, 5.998, 17.613], [3.342, 3.665, 23.972], [3.342, 5.104, 22.442], [8.59, 7.77, 23.544], [5.092, 2.52, 23.546], [3.343, 1.223, 23.917], [8.595, 1.872, 19.987], [1.587, 1.266, 21.967], [6.11, 7.949, 19.47], [5.016, 10.297, 18.374], [6.841, 10.358, 22.449], [10.098, 3.814, 17.136], [10.464, 0.093, 20.362], [5.085, 2.64, 18.007], [8.591, 2.52, 23.551], [2.588, 8.693, 16.785], [2.162, 5.788, 17.895], [6.845, 1.225, 23.924], [10.356, 2.642, 20.31], [4.46, 6.499, 13.885], [1.705, 6.433, 19.775], [7.932, 3.383, 16.546], [0.03, 2.565, 11.443], [5.404, 0.927, 12.709], [4.662, 9.33, 14.083], [7.638, 2.058, 15.091], [2.002, 6.688, 15.097], [3.731, 7.891, 15.112], [0.854, 7.204, 16.666], [7.265, 7.003, 15.073], [10.316, 9.272, 16.673], [8.393, 8.86, 15.146], [0.057, 0.826, 13.327], [6.428, 6.872, 13.015], [2.978, 4.887, 14.103], [1.313, 3.213, 18.174], [5.662, 2.065, 15.317], [10.33, 5.913, 13.767], [7.341, 8.59, 16.905], [8.182, 0.284, 15.506], [9.986, 6.054, 17.74], [1.198, 0.437, 16.134], [8.73, 3.919, 18.806]]}, "structure_after_r2SCAN": {"cell_angstrom": [10.5, 10.5, 29.0], "elements": "O O O O O O Si Si O Si Si O Si Si O O O Si O O O O O Si O Si O O O O O O Si O O Si Si Si O Si O O O O Si O O O Si O O Si Si Si O Si O O O Si O Si O O O Si O O O Si O O O Hf O Hf O O Hf O O O O O Hf Hf O O O O O O Hf O Hf O O O O Hf O O O O O O Hf Hf Hf Hf O O Hf O O O Hf Hf O O O Hf O O O Hf Hf Hf O Hf O O O Hf Hf O O Hf O O O O O Hf O O O O Zr O Zr Zr O O Zr O Ca Ca O O Zr O O O Zr O", "tags": "0100101101011100000011111000011001011101100101010000111000100011111111112112211222121222121121121111222111121211222221222121222221211211121121111111111111111111111111", "positions_angstrom": [[6.141, 8.973, 7.32], [9.968, 5.048, 10.853], [9.391, 1.949, 9.08], [10.166, 5.298, 6.274], [0.938, 7.703, 9.829], [6.963, 2.756, 8.432], [8.342, 3.174, 9.174], [1.442, 10.391, 12.964], [1.742, 6.793, 5.502], [4.409, 8.613, 10.443], [8.683, 5.002, 6.88], [8.954, 0.549, 11.204], [8.372, 4.971, 11.255], [5.752, 9.981, 12.924], [5.403, 3.307, 6.474], [3.148, 7.397, 7.678], [1.824, 9.548, 8.003], [3.17, 6.574, 6.274], [3.683, 3.306, 8.452], [4.172, 9.455, 9.069], [5.446, 9.26, 11.481], [8.521, 2.356, 13.212], [1.028, 4.437, 12.896], [3.482, 3.604, 10.066], [5.156, 7.252, 10.054], [0.199, 6.823, 6.024], [8.494, 9.266, 6.596], [4.538, 7.1, 5.546], [6.724, 8.22, 5.024], [3.894, 2.317, 10.92], [3.728, 2.817, 13.584], [7.877, 6.436, 6.658], [0.592, 8.653, 8.59], [1.966, 4.09, 10.38], [10.077, 9.801, 9.073], [9.044, 0.419, 9.584], [1.463, 8.031, 11.322], [3.989, 2.512, 15.258], [7.638, 0.006, 8.834], [6.502, 7.297, 16.427], [1.361, 0.513, 18.027], [3.407, 5.007, 6.526], [8.854, 4.558, 8.453], [0.995, 6.956, 12.366], [5.357, 8.448, 5.963], [8.376, 5.538, 12.771], [4.016, 9.436, 6.305], [1.767, 9.698, 14.366], [8.147, 7.855, 5.814], [7.968, 3.675, 6.194], [6.979, 1.038, 6.487], [7.304, 10.127, 7.308], [3.972, 1.707, 12.409], [5.57, 5.737, 9.897], [7.225, 9.387, 13.291], [4.506, 4.257, 7.441], [0.11, 7.644, 7.426], [5.345, 5.358, 8.354], [9.877, 7.682, 14.726], [3.329, 9.028, 7.753], [9.567, 7.525, 5.046], [6.842, 2.643, 6.822], [7.974, 3.477, 10.726], [8.413, 0.703, 18.316], [3.071, 8.216, 11.225], [9.604, 1.603, 12.302], [4.525, 4.75, 10.652], [10.286, 2.144, 16.084], [7.074, 5.792, 10.583], [0.679, 4.045, 11.382], [0.897, 9.487, 11.75], [2.753, 0.662, 12.427], [10.182, 3.949, 23.807], [3.01, 9.594, 18.482], [8.576, 8.473, 19.07], [10.181, 10.64, 22.281], [4.931, 9.522, 21.994], [6.722, 5.619, 20.033], [4.89, 6.653, 19.713], [4.93, 6.8, 21.795], [4.932, 4.27, 21.985], [6.679, 3.95, 23.804], [3.154, 2.889, 19.612], [8.431, 9.525, 21.988], [4.854, 1.695, 19.57], [6.681, 5.388, 22.275], [10.183, 6.756, 23.746], [10.179, 1.506, 23.758], [2.924, 1.386, 15.708], [1.43, 9.52, 21.99], [10.259, 5.874, 20.165], [4.81, 5.368, 18.169], [1.43, 8.047, 23.378], [3.07, 0.394, 20.104], [3.139, 4.2, 17.971], [8.432, 4.275, 21.992], [0.92, 8.384, 18.692], [3.121, 5.486, 20.146], [6.568, 2.931, 19.719], [6.765, 9.757, 18.574], [4.938, 1.549, 21.797], [8.431, 6.802, 21.792], [3.178, 9.196, 23.808], [6.63, 0.442, 20.188], [3.285, 7.992, 19.577], [3.487, 3.929, 15.903], [6.523, 4.202, 18.09], [1.431, 2.801, 23.383], [8.555, 6.392, 19.251], [4.93, 8.049, 23.381], [4.916, 7.527, 16.385], [-0.115, 4.981, 15.383], [10.183, 5.386, 22.275], [3.181, 6.753, 23.75], [1.435, 6.797, 21.792], [10.179, 9.197, 23.805], [3.181, 10.634, 22.28], [9.953, 9.797, 18.536], [6.68, 6.756, 23.749], [6.681, 9.198, 23.807], [8.432, 1.554, 21.797], [1.342, 1.928, 19.682], [1.433, 4.268, 21.988], [7.122, 6.215, 17.468], [3.182, 3.947, 23.805], [3.182, 5.386, 22.275], [8.43, 8.052, 23.377], [4.932, 2.802, 23.379], [3.183, 1.505, 23.75], [8.44, 2.112, 19.826], [1.427, 1.548, 21.8], [5.966, 8.191, 19.279], [4.855, 10.537, 18.216], [6.681, 10.64, 22.282], [9.945, 4.007, 17.052], [10.306, 0.343, 20.178], [4.935, 2.858, 17.854], [8.431, 2.802, 23.384], [2.476, 8.843, 16.675], [2.006, 6.01, 17.76], [6.685, 1.507, 23.757], [10.207, 2.882, 20.114], [4.354, 6.744, 13.708], [1.549, 6.692, 19.635], [7.799, 3.56, 16.441], [0.089, 2.542, 11.413], [5.457, 1.058, 12.615], [4.724, 9.517, 14.053], [7.573, 2.202, 15.012], [1.911, 6.785, 15.001], [3.574, 8.117, 14.948], [0.769, 7.384, 16.548], [7.183, 7.176, 14.951], [10.186, 9.481, 16.476], [8.348, 9.004, 15.051], [0.144, 0.836, 13.344], [6.369, 7.034, 12.912], [2.965, 5.067, 13.942], [1.187, 3.417, 18.007], [5.577, 2.208, 15.225], [10.275, 5.996, 13.713], [7.188, 8.794, 16.753], [8.063, 0.424, 15.41], [9.844, 6.28, 17.59], [1.049, 0.634, 15.948], [8.569, 4.172, 18.686]]}, "run_times": ["melt and quench of 2 cells with the learned potential PET-MAD, 64 runs (166 atoms): 1,982 to 6,646 s each on 4 vCPUs (AMD EPYC, Intel Xeon).", "r²SCAN relaxation, 126 runs (166 atoms): 110 to 870 s each on 16 vCPUs (AMD EPYC, Intel Xeon).", "HSE06 single point, 4 runs (166 atoms): 451 to 991 s each on 16 vCPUs (AMD EPYC, Intel Xeon)."]}